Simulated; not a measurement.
{"formula": "LaIn0.75Sc0.25O3", "space_group": "Pnma", "property": "random alloy", "of": {"alloy": "LaIn1-xScxO3", "x": 0.25}, "method": {"name": "r²SCAN on a special quasirandom cell of 120 atoms, at 0 K and without the entropy of mixing; the gap is HSE06's without spin–orbit coupling, self-consistent on one k-point, plus what a dense mesh adds in the end members, and with degenerate band edges averaged", "program": "The DFT code, and icet 4.0 for the arrangement", "known_error": "In our tests on crystals other than halides to which it gave 4 to 6 eV, HSE06 missed 14 measured band gaps by 0.4 eV on average, nearly always too narrow, and 28 edges of absorption by as much, either way; in 15 alloys, mostly of tetrahedral semiconductors, its bowing was 0.2 eV off on average."}, "notes": ["In our tests two codes' mixing energies differed by up to 1.3 meV per atom, which here would be 0.03 eV in the interaction parameter.", "The distances are means over each shared site's 6 nearest atoms."], "caution": "Some of these results are doubtful; see the notes after them.", "structure": {"cell": {"a": 5.91, "b": 8.213, "c": 5.722}, "sites": [["La", "4c", 0.051, 0.25, 0.4857], [{"In": 0.75, "Sc": 0.25}, "4a", 0, 0, 0], ["O", "4c", 0.4583, 0.25, 0.6091], ["O", "8d", 0.1999, 0.5579, 0.6983]], "relaxed_in": "r²SCAN", "starting_structure": "one between the relaxed LaInO3 and LaScO3, both begun in the structure of LaInO3, which is a measured one from the Crystallography Open Database"}, "values": {"band_gap_eV": 4.93, "band_gap_with_spin_orbit_eV": 4.93, "gap_type": "direct", "valence_top_at": "Γ", "conduction_bottom_at": "Γ", "end_members_gaps_in_this_structure_eV": {"LaInO3": 4.31, "LaScO3": 5.85}, "mixing_energy_meV_per_atom": 0.7, "interaction_parameter_eV_per_shared_site": 0.019, "formation_energy_eV_per_atom": -3.056, "density_g_per_cm3": 6.8, "volume_Å3_per_atom": 13.89, "volume_above_vegards_law_percent": 0.0, "mean_nearest_neighbour_distances_Å": {"In–O": 2.17, "Sc–O": 2.12}}, "ground_state": {"method": "r²SCAN", "program": "dft", "energy_above_hull_meV_per_atom": 1}, "notes_on_the_results": {"notes": ["The gap lies 0.2 eV above the line between the end members', and may be too wide by about as much, since so small a cell lacks the larger clusters that would narrow it. The bowing is in the same doubt.", "The structure is the supercell's average, in LaInO3's symmetry, and the atoms lie up to 0.09 Å from its sites. A learned potential took the relaxation's first steps, and DFT finished it.", "The formation energy is relative to double hcp La, tetragonal In, hcp Sc (ferromagnetic in r²SCAN, unlike the real metal; the moments lower that metal by about 40 meV per Sc atom) and O₂ molecules."]}, "run_times": {"this_property": ["r²SCAN single point (20 atoms, 36 k-points, spin-polarised): 3 s on one H100 GPU.", "r²SCAN single point (20 atoms, 150 k-points): 24 s on 4 vCPUs (Intel Xeon 6975P-C).", "r²SCAN relaxation (20 atoms, 36 k-points, 6 steps): 4 s on one H100 GPU.", "r²SCAN single point with band energies, 2 runs (20 atoms, 36 k-points): 9 s (bands at 4 k-points) and 50 s (bands at 72 k-points) on 4 vCPUs (Intel Xeon).", "The learned potential PET-MAD, first guess at the structure, which DFT may not use (20 atoms): 13 s on 4 vCPUs (Intel Xeon).", "r²SCAN single point, 5 runs (20 atoms): from 12 s (36 k-points, spin-polarised) to 50 s (150 k-points) on 4 vCPUs, summing to 2.0 min.", "r²SCAN relaxation, 3 runs (20 atoms): from 8 s (24 k-points, 2 steps) to 12 s (24 k-points, 6 steps) on 4 vCPUs (AMD EPYC), summing to 32 s.", "r²SCAN relaxation (120 atoms, 2×2×2 k-mesh, 5 steps): 69 s on 16 vCPUs (AMD EPYC).", "r²SCAN single point with band energies, 2 runs: 11 s (20 atoms, 36 k-points, bands at 72 k-points) and 67 s (120 atoms, 1 k-point, bands at 7 k-points) on 16 vCPUs (Intel Xeon).", "r²SCAN single point with band energies, 4 runs (20 atoms): from 10 s (6 k-points, bands at 5 k-points) to 24 s (36 k-points, bands at 15 k-points) on 4 vCPUs (Intel Xeon), summing to 73 s.", "The learned potential PET-MAD, relaxations of the shaken end members, with the choice of their supercell (120 atoms): 44 s on 4 vCPUs (Intel Xeon).", "HSE06 single point with band energies, 4 runs (20 atoms, bands at 5 k-points): from 20 s (24 k-points) to 49 s (6 k-points) on 16 vCPUs (Intel Xeon), summing to 2.0 min.", "icet and the learned potential PET-MAD, search for a special quasirandom structure, and its relaxation to start DFT from (120 atoms): 33 s on 4 vCPUs (AMD EPYC).", "r²SCAN+SOC single point with band energies (20 atoms, 6 k-points, bands at 5 k-points): 7 s on 16 vCPUs (Intel Xeon).", "r²SCAN+SOC single point with band energies (20 atoms, 6 k-points, bands at 5 k-points): 26 s on 4 vCPUs (Intel Xeon).", "HSE06 single point with unfolded bands (120 atoms, 1 k-point, bands at 4 k-points): 48 min on 16 vCPUs (Intel Xeon).", "Together these used 15 vCPU-hours and 6 s of an H100.", "Its runs, timed or not, include those on its pure end members."]}}